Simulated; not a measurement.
{"formula": "BiInS3", "space_group": "Pnma", "property": "point defect", "of": {"defect": "interstitial Bi"}, "method": {"name": "r²SCAN+rVV10 supercell at one k-point, searched from several starting structures in PBEsol, corrected for its size, and set against HSE06's band edges", "program": "VASP 6.6.1, with our DFT code for the band edges and the permittivity, and pydefect 0.10.1 for the correction", "known_error": "This sort of defect wasn't checked systematically, but donors' levels deeper than 0.1 eV were 0.4 eV from measured ones on average, and anion vacancies' 0.6 eV; formation energies were 0.5 eV off for Schottky and Frenkel pairs, nearly all in halides, and a like calculation of neutral oxygen vacancies was 0.8 eV off."}, "notes": ["Charges from +3 to +1 were calculated, in a supercell of 60 atoms whose images lie 10.1 Å apart. There, at one mean-value k-point, away from Γ, VASP relaxed twelve defect structures with PBEsol, and then, with r²SCAN+rVV10, the best at each charge that the defect held. A relaxation stops, often at its first step in the second functional, once it is predicted to gain under 4 meV more in the first or 8 meV in the second, and that gain is counted. One that runs out of steps may have up to 50 meV left. The size correction (after Kumagai and Oba) uses a static permittivity of 18 to 35 by axis.", "Only its likeliest places were calculated, so a lower one may have been missed. Only the nearest neighbours are listed, so longer bonds may be left out.", "The remaining notes are on the crystal's structure and ground state.", "Without spin–orbit coupling, the gap in r²SCAN+rVV10 of a compound of Pb, Bi or Po can be far wider than the real one, as it is in PbTe and Bi₂Te₃.", "With spin–orbit coupling a gap in r²SCAN+rVV10 is usually too narrow, so it needn't be nearer the real one than the gap without."], "caution": "Some of these results are doubtful; see the notes after them.", "structure": {"cell": {"a": 9.333, "b": 3.903, "c": 13.11}, "sites": [["Bi", "4c", 0.0166, 0.25, 0.155], ["In", "4c", 0.1571, 0.25, 0.5428], ["S", "4c", 0.1605, 0.25, 0.9776], ["S", "4c", 0.3053, 0.25, 0.7095], ["S", "4c", 0.4965, 0.25, 0.1153]], "relaxed_in": "r²SCAN+rVV10", "starting_structure": "a calculated one from the Alexandria database"}, "values": {"host_band_gap_eV": 2.17, "stable_charges": [3, 1], "further_charges_may_be_stable": true, "transition_levels": [{"charges": "+3/+1", "above_valence_band_eV": 1.55, "below_conduction_band_eV": 0.62}], "formation_energy_with_fermi_level_at_valence_band_top_eV": {"+3": -2.61, "+1": 0.48}, "formation_energy_with_fermi_level_in_mid_gap_eV": 0.65, "growth_for_these_energies": {"favours_the_defect": "most", "chemical_potentials_from_elements_at_0_K_eV": {"Bi": 0.0}, "in_equilibrium_with": ["elemental Bi"]}, "opposite_growth": {"chemical_potentials_from_elements_at_0_K_eV": {"Bi": -1.18}, "in_equilibrium_with": ["elemental S", "solid In₂S₃ from the Materials Project"], "adds_to_formation_energy_eV": 1.18}}, "ground_state": {"method": "r²SCAN+rVV10", "program": "our DFT code", "energy_above_hull_meV_per_atom": 0, "magnetic_order": "none"}, "notes_on_the_results": {"notes": ["From another starting structure this defect rearranged the whole cell, so a lower form exists, its energies are upper limits, and its levels may be wrong.", "Aligned by the mean electrostatic potential, HSE06's valence-band top lies 0.31 eV below r²SCAN+rVV10's, and its conduction-band bottom 0.15 eV above r²SCAN+rVV10's, whose gap is 1.72 eV with the supercell's settings. These values leave out spin–orbit coupling, which narrows the ground state's gap by 0.32 eV. Unless it is said below, a deep level stays put while those edges move, so its depth changes by that edge's shift.", "The level (+3/+1) takes more than one electron at once (negative U), and there the charge +2 lies 0.11 eV higher with its electron self-trapped (and its self-interaction taken out).", "At a charge of +3, it has 5 S at 2.53 to 2.93 Å, and one Bi atom has moved 0.8 Å away from it. At a charge of +1, it has 5 S at 2.70 to 2.98 Å and 1 Bi at 3.07 Å, and one Bi atom has moved 1.5 Å away from it.", "The following capture's numbers are only for information, and aren't settled, since one of its two states is never stable. At a charge of +2 the defect can capture a hole from the valence-band top, which frees 1.65 eV. The atoms then move, by 13.2 amu^½ Å in mass-weighted distance, and give 0.68 eV to phonons, so the emission peaks at 0.98 eV. Of that relaxation, 0.17 eV is the correction for the cell's size, mostly for the ions' polarisation beyond it. The motion and its forces are only those within the cell. By the forces that set off that motion, the phonons' mean energy is 21 meV, and so the Huang–Rhys factor is 32. That makes the band 0.28 eV wide at half its height in the cold, and 0.45 eV at 300 K. The two states' parabolas cross 0.35 eV up, which is the classical barrier to capture without light. Any error in HSE06's gap passes into these energies. This capture is at the level (+3/+2), 1.65 eV above the valence-band top and 0.52 eV below the conduction-band bottom. That isn't among the levels above, since the state at a charge of +2 misses being stable by 0.11 eV where it comes nearest. In that state the electron traps itself. 29% of its orbital is on one Bi, with 16% on another Bi and 28% in all on three S, up to 5.6 Å away. The first Bi's 4 bonds to S, of 2.58 to 3.14 Å, change by between −0.35 and +0.19 Å. The Bi moves 0.45 Å relative to those neighbours.", "At a charge of +3 and +1 at least one starting structure didn't settle, or rearranged the whole cell, and is left out. No run was made at a negative charge, since the search stops where PBEsol shows no level of the defect's own for more electrons, so such a state isn't ruled out. The search stops at a charge of +3, though the defect has more electrons to lose. So a level may be missing, and the formation energy too high where the Fermi level is low.", "No charge more negative than +1 was calculated. The defect may rearrange again to take more carriers, so which of those are stable isn't known.", "These numbers aren't settled, and are only for information. With the Fermi level at the valence-band top, the formation energy came out at 2.65 eV at a charge of 0. Counted from the valence-band top, the runs put the level (+1/0) at 2.17 eV.", "With the Fermi level at the valence-band top, the formation energy is −0.96 eV at a charge of +2. By these runs that charge is never stable.", "With the Fermi level less than 0.87 eV above the valence-band top its energy is below zero, so it would form until it had pushed the Fermi level back.", "The remark that a lower form exists rests on a run at a charge of +5, beyond the charges that were calculated here. So a further charge may be stable, but that doesn't show a lower form at any of these.", "The remaining notes are on the crystal's structure and ground state.", "Learned potentials relaxed some other structures of this formula and put them higher, and DFT didn't calculate them, so one may still be lower."]}, "run_times": {"this_property": ["Our DFT code, r²SCAN single point, 2 runs (20 atoms): 10 s (20 k-points) and 20 s (84 k-points) on 4 vCPUs (AMD EPYC).", "Our DFT code, r²SCAN single point with band energies, 2 runs (20 atoms, 20 k-points): 10 s (bands at 32 k-points) and 13 s (bands at 67 k-points) on 16 vCPUs (AMD EPYC).", "Our DFT code, r²SCAN single point with band energies, 3 runs (20 atoms): from 15 s (20 k-points, bands at 10 k-points) to 16 s (20 k-points, bands at 17 k-points) on 4 vCPUs (AMD EPYC), summing to 46 s.", "Our DFT code, HSE06 single point with band energies (20 atoms, 24 k-points, bands at 3 k-points): 90 s on 32 vCPUs (AMD EPYC).", "Our DFT code, r²SCAN DFPT Γ-point phonons, permittivity and Born charges with their ground state (20 atoms, 36 k-points, further k-points of its own for the field's response): 70 s on 16 vCPUs (AMD EPYC).", "pydefect, finite-size charge corrections, 21 runs: 2 to 4 s each on 4 vCPUs, summing to 59 s.", "Its runs, timed or not, include those on the perfect crystal, and any on an element, but not those behind its hull of competing phases."]}}